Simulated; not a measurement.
{"formula": "NdAuSn", "space_group": "P6_3mc", "property": "surface energy and work function", "of": {"face": "(1 0 -1 0)", "termination": "AuSn, with 2 Nd at 1.37 Å beneath it as cut"}, "method": {"name": "r²SCAN on a slab", "program": "our DFT code", "known_error": "In our r²SCAN tests, work functions were 0.2 eV too low on average and up to 0.7 (37 faces of 16 crystals), and five elements' mean surface energies within 21% of measurement; compounds' are untested."}, "notes": ["The surface stress is rough: in our test on one face of a metal, it went from 0.8 to 1.9 N/m with the mesh and the thickness.", "The slab is bare and stoichiometric. A learned potential (PET-OMat) chose its cut and starting positions, from which r²SCAN relaxed it. A reconstruction may have been missed, and no other thickness was tried.", "The values leave out spin–orbit coupling.", "The remaining notes are on the crystal's structure and ground state.", "Nd is calculated as trivalent, with its 4f electrons held in the core, so their moment and levels are left out. Its PAW file is pslibrary's, regenerated with an added f projector that was set by agreement with VASP.", "The ground state's values with spin–orbit coupling are our DFT code's without it, plus the changes that VASP finds in r²SCAN, since our DFT code can't add it with our PAW files that hold 4f electrons in the core."], "values": {"surface_energy_J_per_m2": 1.32, "work_function_eV": 4.4, "tensile_surface_stress_averaged_over_directions_N_per_m": 0.7, "outer_atoms_move_out_from_slab_middle_A": {"Au": -0.21, "Sn": 0.08}}, "structure": {"cell": {"a": 4.741, "c": 7.71}, "sites": [["Nd", "2a", 0, 0, 0], ["Au", "2b", "1/3", "2/3", 0.1832], ["Sn", "2b", "1/3", "2/3", 0.7753]], "relaxed_in": "r²SCAN", "starting_structure": "a calculated one from the Materials Project", "slab": {"atoms": 24, "thickness_A": 16.4, "surface_cell": {"a": 4.74, "b": 7.71, "gamma": 90.0}}}, "ground_state": {"method": "r²SCAN", "program": "our DFT code", "energy_above_hull_meV_per_atom": 22, "magnetic_order_without_4f_moments": "none"}, "notes_on_the_results": {"notes": ["The cut breaks 10.9 Au–Sn (2.83 Å), 10.9 Nd–Au (3.08 to 3.67 Å) and 10.9 Nd–Sn (3.24 to 3.46 Å) bonds per nm², for the two new faces together.", "Another cut of this face gives 1.3 J/m².", "The remaining notes are on the crystal's structure and ground state.", "The crystal lies 22 meV per atom above another structure of this formula, one built by analogy with a form of SmAuSn, in space group F-43m."]}, "run_times": {"this_property": ["The learned potential PET-OMat, first guess at the structure, which DFT may not use (6 atoms): 10 s on 4 vCPUs (AMD EPYC).", "The learned potential PET-OMat, screening and relaxations of candidate slabs, 3 runs (at most 112 atoms): from 26 s (1 face) to 2.5 min (12 faces) on 16 vCPUs (Intel Xeon), summing to 3.5 min.", "Our DFT code, r²SCAN relaxation in a fixed cell, 6 runs (cell with vacuum): from 15 s (12 atoms, 64 k-points, 4 steps) to 4.6 min (60 atoms, 16 k-points, 6 steps) on 16 vCPUs (AMD EPYC), summing to 9.8 min.", "Our DFT code, r²SCAN single point, 7 runs: from 35 s (12 atoms, 756 k-points) to 4.0 min (60 atoms, 30 k-points, cell with vacuum) on 16 vCPUs (AMD EPYC), summing to 10 min.", "Our DFT code, r²SCAN single point, 4 runs: from 24 s (6 atoms, 1,296 k-points) to 83 s (6 atoms, 1,536 k-points) on 4 vCPUs (AMD EPYC), summing to 3.8 min.", "Together these used 6.5 vCPU-hours.", "These runs were for 6 cuts of its faces together."]}}